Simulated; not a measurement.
{"formula": "TiPN3", "space_group": "C2/c", "property": "phonon spectrum", "method": {"name": "harmonic phonons by finite displacements in r²SCAN", "program": "Our DFT code for the forces and phonopy 4.13 for the interpolation, with our own scripts for the force constants and sums", "known_error": "In our tests of r²SCAN, 11 of 136 crystals with a measured structure had an imaginary mode, and in 7 crystals whose lowest mode was at 20i to 73i cm⁻¹, VASP's lay within 9 cm⁻¹ of it."}, "notes": ["The force constants are from frozen waves at 6 distinct wavevectors, on a superlattice that is at least 9 Å across.", "The LO–TO splitting is from Born charges and ε∞ found by perturbation theory in our DFT code with r²SCAN.", "The optical frequencies at Γ are without the shift of the longitudinal modes.", "The zone's boundary is listed only where a wave doubles the cell.", "The dispersion's lines are in the reciprocal axes of the conventional cell, and run from Γ up to the wave that doubles the primitive cell. A point with * is interpolated, which is least sure for the lowest branches, and can make a real mode imaginary. At ζ = 0 the longitudinal modes have their shift for that direction. On a superlattice under 10 Å across, a low mode with * can be off by half or more, as one was in our test of HfVGe.", "A negative frequency is an imaginary one.", "Wavevectors q are in the reciprocal axes of the conventional cell."], "caution": "Some of these results are doubtful; see the notes after them.", "values": {"has_imaginary_modes": true, "most_imaginary_frequency_cm-1": -74, "most_imaginary_at": "q = (1, 0, 0)", "highest_frequency_cm-1": 1096, "optical_frequencies_at_gamma_cm-1": [-65, 92, 113, 141, 159, 186, 191, 219, 255, 277, 280, 303, 336, 336, 351, 355, 357, 369, 385, 392, 394, 442, 442, 444, 445, 463, 470, 472, 491, 494, 534, 538, 540, 549, 589, 602, 613, 634, 640, 670, 672, 698, 736, 749, 772, 832, 840, 879, 887, 888, 894, 905, 960, 981, 985, 1004, 1022], "highest_longitudinal_frequency_at_gamma_cm-1": 1075, "frequencies_at_zone_boundary_cm-1": {"q = (1, 0, 0)": [-74, 89, 91, 140, 156, 191, 198, 205, 207, 218, 238, 242, 279, 299, 318, 318, 324, 346, 350, 367, 380, 382, 388, 401, 416, 425, 455, 458, 461, 473, 499, 511, 514, 523, 524, 543, 563, 573, 589, 589, 607, 657, 664, 700, 706, 738, 751, 797, 835, 874, 883, 884, 892, 897, 964, 975, 985, 992, 992, 1096], "q = (1/2, 1/2, 0)": [-66, 96, 107, 138, 141, 156, 166, 180, 213, 213, 237, 243, 265, 288, 292, 315, 341, 342, 352, 356, 376, 396, 406, 415, 424, 441, 450, 458, 461, 463, 491, 501, 516, 521, 537, 562, 567, 583, 583, 605, 630, 631, 661, 693, 715, 741, 746, 788, 839, 865, 886, 889, 900, 903, 933, 972, 980, 991, 1014, 1080], "q = (1/2, 1/2, 1/2)": [-22, 56, 143, 145, 147, 169, 185, 188, 226, 258, 269, 283, 293, 293, 308, 341, 341, 353, 363, 365, 371, 382, 383, 387, 411, 417, 425, 436, 468, 473, 497, 502, 516, 537, 542, 550, 551, 560, 574, 591, 610, 621, 650, 674, 749, 755, 781, 801, 850, 858, 872, 873, 906, 916, 933, 952, 996, 1006, 1008, 1024], "q = (0, 0, 1/2)": [-11, -11, 144, 144, 153, 153, 164, 164, 237, 237, 278, 278, 291, 291, 305, 305, 338, 338, 351, 351, 383, 383, 390, 390, 419, 419, 420, 420, 476, 476, 488, 488, 537, 537, 548, 548, 552, 552, 601, 601, 631, 631, 656, 656, 760, 760, 776, 776, 856, 856, 868, 868, 917, 917, 936, 936, 995, 995, 1018, 1018], "q = (1, 0, 1/2)": [15, 15, 146, 146, 166, 166, 200, 200, 252, 252, 278, 278, 291, 291, 308, 308, 341, 341, 362, 362, 379, 379, 422, 422, 433, 433, 447, 447, 462, 462, 477, 477, 533, 533, 533, 533, 555, 555, 578, 578, 613, 613, 644, 644, 749, 749, 795, 795, 854, 854, 874, 874, 922, 922, 949, 949, 1002, 1002, 1013, 1013]}, "dispersion_cm-1": {"(ζ, 0, 0)": {"ζ = 0": [-65, 0, 0, 0, 92, 113, 141, 159, 191, 192, 219, 255, 277, 280, 315, 336, 351, 352, 357, 359, 369, 385, 392, 407, 442, 442, 445, 463, 467, 472, 491, 493, 494, 534, 538, 540, 550, 589, 602, 613, 634, 640, 670, 672, 729, 736, 749, 772, 840, 879, 887, 887, 894, 905, 960, 970, 981, 1004, 1022, 1059], "ζ = 1/2*": [-67, 83, 88, 109, 132, 151, 155, 182, 191, 198, 226, 252, 263, 304, 309, 321, 345, 348, 353, 359, 371, 391, 399, 401, 435, 439, 454, 458, 462, 476, 488, 512, 515, 518, 533, 537, 546, 577, 600, 606, 620, 649, 654, 696, 722, 737, 744, 786, 837, 877, 885, 888, 894, 895, 963, 979, 984, 995, 999, 1080], "ζ = 1": [-74, 89, 91, 140, 156, 191, 198, 205, 207, 218, 238, 242, 279, 299, 318, 318, 324, 346, 350, 367, 380, 382, 388, 401, 416, 425, 455, 458, 461, 473, 499, 511, 514, 523, 524, 543, 563, 573, 589, 589, 607, 657, 664, 700, 706, 738, 751, 797, 835, 874, 883, 884, 892, 897, 964, 975, 985, 992, 992, 1096]}, "(0, ζ, 0)": {"ζ = 0": [-65, 0, 0, 0, 92, 141, 159, 186, 191, 219, 228, 255, 280, 294, 303, 336, 336, 351, 355, 369, 385, 392, 394, 414, 442, 444, 445, 462, 466, 470, 472, 491, 497, 538, 540, 549, 589, 602, 613, 616, 640, 640, 672, 674, 698, 736, 749, 791, 832, 840, 887, 888, 894, 904, 905, 972, 981, 985, 1022, 1075], "ζ = 1/2*": [-70, 87, 114, 127, 130, 151, 168, 202, 205, 212, 226, 261, 265, 275, 312, 326, 334, 344, 349, 369, 382, 387, 408, 412, 433, 433, 443, 448, 466, 475, 492, 501, 510, 523, 539, 551, 575, 579, 595, 610, 613, 655, 668, 688, 697, 745, 750, 795, 836, 850, 882, 890, 893, 900, 939, 975, 977, 988, 1013, 1083], "ζ = 1": [-74, 89, 91, 140, 156, 191, 198, 205, 207, 218, 238, 242, 279, 299, 318, 318, 324, 346, 350, 367, 380, 382, 388, 401, 416, 425, 455, 458, 461, 473, 499, 511, 514, 523, 524, 543, 563, 573, 589, 589, 607, 657, 664, 700, 706, 738, 751, 797, 835, 874, 883, 884, 892, 897, 964, 975, 985, 992, 992, 1096]}, "(0, 0, ζ)": {"ζ = 0": [0, 0, 0, 92, 113, 141, 144, 159, 191, 219, 255, 263, 277, 280, 304, 336, 347, 351, 357, 369, 377, 385, 392, 394, 442, 442, 445, 463, 465, 472, 491, 494, 534, 534, 538, 540, 589, 602, 607, 622, 634, 640, 670, 672, 725, 736, 749, 772, 840, 851, 879, 887, 894, 905, 947, 960, 981, 1004, 1022, 1028], "ζ = 1/4*": [67, 96, 101, 103, 130, 146, 173, 187, 195, 229, 262, 265, 281, 291, 303, 314, 320, 332, 352, 358, 362, 380, 397, 403, 420, 437, 442, 450, 467, 469, 495, 521, 527, 531, 548, 555, 566, 570, 611, 612, 624, 638, 651, 666, 734, 749, 766, 784, 849, 851, 870, 888, 897, 906, 948, 953, 981, 1006, 1011, 1029], "ζ = 11/24*": [-14, 25, 137, 145, 150, 154, 164, 170, 229, 245, 270, 286, 292, 292, 304, 304, 332, 342, 343, 356, 377, 382, 390, 398, 413, 417, 423, 426, 474, 476, 489, 491, 533, 541, 546, 549, 552, 555, 597, 603, 629, 633, 656, 656, 756, 764, 772, 780, 855, 857, 865, 871, 913, 920, 934, 938, 993, 998, 1015, 1020], "ζ = 1/2": [-11, -11, 144, 144, 153, 153, 164, 164, 237, 237, 278, 278, 291, 291, 305, 305, 338, 338, 351, 351, 383, 383, 390, 390, 419, 419, 420, 420, 476, 476, 488, 488, 537, 537, 548, 548, 552, 552, 601, 601, 631, 631, 656, 656, 760, 760, 776, 776, 856, 856, 868, 868, 917, 917, 936, 936, 995, 995, 1018, 1018]}}, "density_of_states": {"bin_width_cm-1": 100, "percent_of_modes": [2, 10, 10, 15, 14, 13, 8, 6, 8, 8, 4], "percent_imaginary": 1.2}, "mean_frequency_cm-1": null, "zero_point_energy_meV_per_atom": null, "vibrational_entropy_J_per_K_mol_atoms": null, "isochoric_heat_capacity_J_per_K_mol_atoms": null}, "structure": {"cell": {"a": 9.349, "b": 8.65, "c": 4.965, "beta": 101.72}, "sites": [["Ti", "4e", 0, 0.104, 0.25], ["Ti", "4e", 0, 0.7156, 0.25], ["P", "8f", 0.2004, 0.413, 0.2936], ["N", "8f", 0.12, 0.0953, 0.6386], ["N", "8f", 0.1197, 0.2656, 0.1309], ["N", "8f", 0.1455, 0.4355, 0.5913]], "relaxed_in": "r²SCAN", "starting_structure": "a calculated one from the Materials Project"}, "ground_state": {"method": "r²SCAN", "program": "our DFT code", "energy_above_hull_meV_per_atom": 76, "magnetic_order": "none"}, "notes_on_the_results": {"notes": ["There are imaginary modes at 5 of the 6 wavevectors that were calculated. The lowest calculated mode is 74i cm⁻¹ at the zone-boundary point q = (1, 0, 0). It has 96% of its kinetic energy on Ti. Ti moves furthest. So the crystal would distort at 0 K, unless zero-point motion prevents it. Heat can make such a structure stable, which harmonic phonons can't show.", "The sums over the modes don't count as values, since they need every mode to be real. With every imaginary mode, which is 1.2% of all, taken as a real one of the same size, the sums over the zone give a mean frequency of 519 cm⁻¹, a zero-point energy of 96.5 meV per atom, and at 298 K an entropy of 12.8 and a heat capacity of 15.3 J/(K·mol of atoms). The lowest gap in the spectrum runs from 814 to 832 cm⁻¹.", "The remaining notes are on the crystal's structure and ground state.", "Started from a learned potential's guess instead, DFT relaxes the crystal into another form, with space group C2/c and 10.47 Å³ per atom, which is 76 meV per atom lower.", "The crystal lies 76 meV per atom above another structure of this formula, one from our own calculations in space group C2/c too but with its atoms arranged differently.", "At its size, the gap in r²SCAN is typically 20 to 40% too narrow, by our tests, and can be under half the real one."]}, "run_times": {"this_property": ["Our DFT code, r²SCAN single point, 139 runs: from 14 s (20 atoms, 320 k-points) to 99 s (40 atoms, 160 k-points) on 16 vCPUs, summing to 1.9 h.", "Our DFT code, r²SCAN DFPT permittivity and Born charges with their ground state (20 atoms, 120 k-points, further k-points of its own for the field's response): 33 s on 16 vCPUs (AMD EPYC).", "phonopy, phonon spectrum and thermal properties from given force constants (20 atoms): 13 s on 4 vCPUs (Intel Xeon).", "phonopy, phonon density of states from given force constants (20 atoms): 4 s on 4 vCPUs (AMD EPYC).", "phonopy, phonon dispersion from given force constants (20 atoms): 2 s on 4 vCPUs (AMD EPYC).", "Together these used 31 vCPU-hours."]}}